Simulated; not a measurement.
{"formula": "BiMgF6", "space_group": "P-31c", "property": "a calculation that gave no result", "of": {"calculation": "a fit to the energies of spin orders", "settings": {"transition": "Néel"}}, "method": {"name": "a fit to the energies of spin orders, for the crystal as relaxed in r²SCAN", "program": "The DFT code for the ground state"}, "notes": ["The remaining notes are on the crystal's structure and ground state.", "r²SCAN can choose the wrong magnetic order, or give one to a crystal that really has none."], "caution": "The crystal's structure or ground state is in some doubt; see the notes after the results.", "structure": {"cell": {"a": 5.136, "c": 9.771}, "sites": [["Bi", "2b", 0, 0, 0], ["Mg", "2c", "1/3", "2/3", 0.25], ["F", "12i", 0.0281, 0.3496, 0.1291]], "relaxed_in": "r²SCAN", "starting_structure": "a calculated one from the Alexandria database"}, "ground_state": {"method": "r²SCAN", "program": "dft", "energy_above_hull_meV_per_atom": 74, "magnetic_order": "antiferromagnetic"}, "notes_on_the_results": {"notes": ["The calculation in r²SCAN gave no ordering temperature. The couplings were to be fitted to the energies of collinear orders. 12 runs were made, in cells of up to 32 atoms, of which 9 are left out, for moments that changed their sizes or directions. The k-meshes have 54 to 108 points. That leaves too few to fix the couplings, so there are no values. Spins that turn over or change size with their order don't follow a Heisenberg model.", "The remaining notes are on the crystal's structure and ground state.", "In r²SCAN, a gap as narrow as this crystal's is often half the real one, or less.", "By the formula's charges, its Bi has a partly filled s shell, so in the real crystal those ions may split into two valences, and have no moments. In our tests the lowest forms of BaBiO₃, SrBiO₃ and BiO₂ had two Bi sites and no moments."]}, "run_times": {"this_calculation": ["r²SCAN single point, 10 runs (spin-polarised): from 6 s (16 atoms, 108 k-points) to 18 s (32 atoms, 54 k-points) on 16 vCPUs (AMD EPYC), summing to 2.0 min.", "r²SCAN single point, 2 runs (16 atoms, 108 k-points, spin-polarised): 14 to 15 s each on 4 vCPUs (AMD EPYC).", "Together these used 34 vCPU-minutes."]}}